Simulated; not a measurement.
{"formula": "TlInTe2", "space_group": "I4/mcm", "property": "the gap and the moments in a hybrid functional", "method": {"name": "a hybrid functional, starting from the crystal as relaxed in r²SCAN+rVV10", "program": "dft", "settings": {"hybrid": "r2SCAN0"}, "run_in": "r²SCAN0", "as_run": ["The DFT code calculated the crystal as relaxed in r²SCAN+rVV10, with no atom moved, in r²SCAN0, which has 25% exact exchange at every range, with the rest of exchange and correlation from r²SCAN."], "in_general": "Bands and any moments are made self-consistent in the hybrid from the ground state's magnetic order, with atoms held and without spin–orbit coupling. The less a crystal screens, the more exact exchange it needs. In our tests against 125 nonmagnetic solids' measured gaps, HSE06 was mostly nearer where PBE0 gave under 5 eV, which averaged 0.5 too wide. PBE0 was nearer above. Beyond 6.5 eV both fell short. The DFT code gives the levels and the moments, and our own scripts find the band edges among them.", "caveats": ["Spin–orbit coupling, which is left out, may narrow this gap. In our tests on 202 insulators with thallium, pooled over methods from PBE and r²SCAN to hybrids and G₀W₀, it took 0.15 eV off the gap in the median, and up to 1.0."]}, "notes": ["The DFT code calculated the crystal as relaxed in r²SCAN+rVV10, with no atom moved, in r²SCAN0, which has 25% exact exchange at every range, with the rest of exchange and correlation from r²SCAN."], "structure": {"cell": {"a": 8.525, "c": 7.22}, "sites": [["Tl", "4a", 0, 0, 0.25], ["In", "4b", 0, 0.5, 0.25], ["Te", "8h", 0.1803, 0.6803, 0]], "relaxed_in": "r²SCAN+rVV10", "starting_structure": "a measured one from the Crystallography Open Database"}, "values": {"band_gap_by_r²SCAN0_in_eV": 1.74}, "notes_on_the_results": {"notes": ["Band gap (r²SCAN0): 1.74 eV, indirect, from the zone-boundary point k = (1, 0, 0) to a point near k = (0.5, 0.5, 0.26). The least direct gap is 1.92 eV, at a point near k = (1, 0, 0.11). Spin–orbit coupling, which is left out, may narrow this gap. In our tests on 202 insulators with thallium, pooled over methods from PBE and r²SCAN to hybrids and G₀W₀, it took 0.15 eV off the gap in the median, and up to 1.0. r²SCAN+rVV10's own gap is 0.71 eV, and its least direct gap is 0.93 eV. Here k is in the reciprocal axes of the conventional cell."]}, "run_times": {"this_calculation": ["r²SCAN0 single point (8 atoms, 4×4×4 k-mesh): 28 s on 16 vCPUs (AMD EPYC).", "r²SCAN0 single point with band energies (8 atoms, 4×4×4 k-mesh, bands at 4 k-points): 49 s on 16 vCPUs (AMD EPYC).", "Together these used 21 vCPU-minutes."]}}